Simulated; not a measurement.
{"formula": "CaFe3O(PO4)3", "space_group": "P2_1/m", "property": "lattice thermal conductivity", "of": {"temperature_K": 600}, "method": {"name": "the phonons' Boltzmann equation with three-phonon, four-phonon and isotope scattering but none by spins, and wave-like tunnelling between branches, on forces from r²SCAN+U", "program": "The DFT code, phono3py 4.13 and FourPhonon 1.3, with our own scripts for the force constants", "known_error": "In our test of r²SCAN near 300 K on 7 crystals with such strongly damped phonons, it was typically a factor of 1.4 from the measured value, and mostly too low. None of those was a metal or a magnet, or held hydrogen."}, "notes": ["The conductivity is a mean over directions, for the perfect lattice as it is at 0 K, whether or not that survives to this temperature.", "The force constants were fitted to the forces in 70 randomly displaced supercells, with Born charges found by perturbation theory with PBEsol+U, on the crystal as relaxed in that, with a U of 3.5 eV on Fe.", "The forces are those of the ferrimagnetic state that was calculated, at 0 K. Heat that the spins carry is left out, and so is their scattering of phonons. That scattering would lower the lattice's part, above all where the spins are disordered. In our test at 300 K, MnF₂, MnO and MnTe, and NiO and Fe₂O₃ with a U, came out at 0.7 to 1.4 times their measured conductivities, but Cr₂O₃ at 3.4 times.", "The strongest bonds set the cubic forces' share, which says little of a loosely held atom.", "The carriers' medians are weighted by the heat that each mode carries, and that of the free path needn't be the product of the other two. These medians follow whichever modes still carry the heat, so more scattering can raise them.", "Branches are counted from the lowest at each wavevector.", "The phonons' mesh has 105 wavevectors, and a listed mode's share of the heat is that of all its equivalent wavevectors together. The modes nearest Γ also stand for the longer waves that the mesh misses, so their shares, and those of the lowest frequencies, depend on the mesh. The four-phonon rates are sampled at random, so the lifetime and share of a mode that is scattered mostly that way can be far off.", "Tunnelling between branches is in the conductivity, and is left out of the shares of the heat and of the medians.", "An element's sites are numbered in the order in which the structure lists them.", "The heat capacity and the diffusivity too are the vibrations' alone.", "Wavevectors q are in the reciprocal axes of the conventional cell.", "The remaining notes are on the crystal's structure and ground state.", "In our tests on oxides, the gap in r²SCAN with a U missed measured ones by 0.5 eV on average, and was about as often too wide as too narrow.", "r²SCAN+U can choose the wrong magnetic order, or give one to a crystal that really has none."], "caution": "Some of these results are doubtful; see the notes after them.", "values": {"conductivity_W_per_m_K": 1.7, "conductivity_by_axis_W_per_m_K": {"a": 1.3, "b": 2.4, "c": 1.3}, "isotopically_pure_conductivity_W_per_m_K": 1.7, "conductivity_in_100_nm_grains_W_per_m_K": 1.5, "conductivity_by_axis_within_one_100_nm_grain_W_per_m_K": {"a": 1.2, "b": 2.2, "c": 1.2}, "frequency_below_which_heat_is_carried_in_100_nm_grains_cm-1": {"50%": 73, "90%": 297}, "percent_of_heat_by_the_lowest_three_branches_in_100_nm_grains": 54, "lattice_thermal_diffusivity_mm2_per_s": 0.55, "isochoric_heat_capacity_MJ_per_m3_K": 3.01, "heat_carriers": {"median_free_path_nm": 5.5, "median_speed_km_per_s": 2.9, "median_lifetime_ps": 1.9, "percent_of_heat_capacity_that_carries_half_the_heat": 0.73}, "frequency_below_which_heat_is_carried_cm-1": {"50%": 64, "90%": 258}, "percent_of_heat_by_frequency_cm-1": {"0 to 50": 39, "50 to 100": 31, "100 to 150": 10, "150 to 200": 6, "200 to 250": 3, "250 to 300": 2, "300 to 350": 2, "350 to 400": 1, "400 to 450": 1, "over 450": 4}, "percent_of_heat_by_branch": {"1": 24, "2": 31, "3": 4, "4": 5, "5": 3, "6": 3, "7 to 120": 30}, "modes_that_carry_the_most_heat": [{"branch": 2, "at": "q = (0, 1/7, 0)", "equivalent_wavevectors": 2, "frequency_cm-1": 30, "speed_km_per_s": 3.9, "lifetime_ps": 20, "percent_of_heat": 7.8}, {"branch": 2, "at": "q = (1/5, 0, 0)", "equivalent_wavevectors": 2, "frequency_cm-1": 35, "speed_km_per_s": 3.8, "lifetime_ps": 13, "percent_of_heat": 6.3}, {"branch": 1, "at": "q = (1/5, 0, 0)", "equivalent_wavevectors": 2, "frequency_cm-1": 31, "speed_km_per_s": 3.3, "lifetime_ps": 12, "percent_of_heat": 4.1}, {"branch": 2, "at": "q = (1/5, 1/7, 0)", "equivalent_wavevectors": 4, "frequency_cm-1": 44, "speed_km_per_s": 3.4, "lifetime_ps": 5.8, "percent_of_heat": 3.8}, {"branch": 1, "at": "q = (0, 1/7, 1/3)", "equivalent_wavevectors": 4, "frequency_cm-1": 47, "speed_km_per_s": 3.6, "lifetime_ps": 3.8, "percent_of_heat": 3.3}, {"branch": 2, "at": "q = (0, 0, 1/3)", "equivalent_wavevectors": 2, "frequency_cm-1": 36, "speed_km_per_s": 3.0, "lifetime_ps": 7.1, "percent_of_heat": 3.0}, {"branch": 2, "at": "q = (0, 1/7, 1/3)", "equivalent_wavevectors": 4, "frequency_cm-1": 56, "speed_km_per_s": 4.0, "lifetime_ps": 2.0, "percent_of_heat": 2.3}, {"branch": 1, "at": "q = (1/5, 1/7, 0)", "equivalent_wavevectors": 4, "frequency_cm-1": 40, "speed_km_per_s": 3.2, "lifetime_ps": 3.6, "percent_of_heat": 2.0}], "heat_capacity_weighted_anharmonic_linewidth_percent_of_frequency": 6.0, "that_linewidth_without_four_phonon_scattering_percent": 3.9, "cubic_forces_at_classical_thermal_displacements_percent_of_harmonic": 19, "four_phonon_percent_of_heat_carrying_phonons_scattering": 29, "tunnelling_percent_of_conductivity": 47}, "structure": {"cell": {"a": 7.563, "b": 6.343, "c": 10.166, "beta": 99.98}, "sites": [["Ca", "2e", 0.3407, 0.25, 0.8043], ["Fe", "2a", 0, 0, 0], ["Fe", "2e", 0.3504, 0.25, 0.2016], ["Fe", "2e", 0.7862, 0.25, 0.436], ["P", "2e", 0.217, 0.25, 0.4895], ["P", "2e", 0.6824, 0.25, 0.1124], ["P", "2e", 0.7359, 0.25, 0.7613], ["O", "2e", 0.0257, 0.25, 0.4085], ["O", "2e", 0.1236, 0.25, 0.093], ["O", "2e", 0.3502, 0.25, 0.3938], ["O", "2e", 0.4928, 0.25, 0.0306], ["O", "2e", 0.6387, 0.25, 0.2562], ["O", "2e", 0.7874, 0.25, 0.6238], ["O", "2e", 0.9132, 0.25, 0.8669], ["O", "4f", 0.211, 0.549, 0.9055], ["O", "4f", 0.2479, 0.0606, 0.5865], ["O", "4f", 0.3797, 0.5616, 0.213]], "relaxed_in": "r²SCAN+U (U = 2.5 eV on Fe)", "starting_structure": "a measured one from the Crystallography Open Database"}, "ground_state": {"method": "r²SCAN+U", "program": "dft", "energy_above_hull_meV_per_atom": 0, "magnetic_order": "ferrimagnetic", "kind_of_order_is_decided_in_this_method": false}, "notes_on_the_results": {"notes": ["The conductivity would be 33% higher without four-phonon scattering, and unchanged in the relaxation-time approximation.", "Our own correction for the longest sound waves, which phono3py's mesh samples poorly, gives 9% of the conductivity.", "The grains' walls are taken to scatter every phonon. The conductivity in grains includes 0.79 W/(m K) of tunnelling, which was calculated again with the walls' scattering added to the modes' widths. The values by axis within one grain include tunnelling.", "Tunnelling isn't calculated again for the mean values without four-phonon scattering and with one isotope of each element, but is held at 0.78 W/(m K).", "By the fitted force constants, the lowest optical mode at Γ is 62 cm⁻¹, with 94% of its kinetic energy on O (41% on O9 and 36% on O1); and the lowest mode of the waves that double the cell, at q = (0, 0, 1/2), is 36 cm⁻¹, moving the atoms mostly along b, with 60% of its kinetic energy on O (17% on O9 and 13% on O1) and 24% on Fe (13% on Fe1 and 11% on Fe2). Under 40 cm⁻¹ the fit can be off by tens of cm⁻¹, and can hide a weak instability. A mode can be low because its atoms are heavy, so these shares needn't show which atom is held most loosely.", "At 600 K its phonons are strongly damped. Heat then also shifts their frequencies, which is left out, and can change the value by a third or more.", "A separate calculation of its harmonic spectrum, by frozen waves, found no imaginary mode at its own wavevectors.", "The remaining notes are on the crystal's structure and ground state.", "The magnetic order is undecided, since the lowest states are too close to rank with confidence."]}, "run_times": {"this_property": ["Drawing of randomly displaced supercells: 6 s on 4 vCPUs (AMD EPYC).", "r²SCAN+U single point, 74 runs (spin-polarised): from 18 s (120 atoms, 2 k-points) to 2.8 min (200 atoms, 6 k-points) on 16 vCPUs (AMD EPYC), summing to 70 min.", "PBEsol+U single point (40 atoms, 18 k-points, spin-polarised): 33 s on 4 vCPUs (AMD EPYC).", "PBEsol+U single point (40 atoms, 80 k-points, spin-polarised): 25 s on 16 vCPUs (AMD EPYC).", "PBEsol+U relaxation (40 atoms, 18 k-points, spin-polarised, 6 steps): 21 s on 16 vCPUs (AMD EPYC).", "PBEsol+U single point with band energies, 5 runs (40 atoms, 80 k-points, spin-polarised): from 30 s (bands at 10 k-points) to 72 s (bands at 72 k-points) on 16 vCPUs (AMD EPYC), summing to 3.9 min.", "PBEsol+U DFPT permittivity and Born charges with their ground state (40 atoms, 36 k-points, further k-points of its own for the field's response, spin-polarised): 3.4 min on 16 vCPUs (AMD EPYC).", "phono3py and FourPhonon, phonon Boltzmann transport with three-phonon scattering and randomly sampled four-phonon processes, after a fit of force constants to given forces (40 atoms, 105 three-phonon q-points): 16 min on 16 vCPUs (AMD EPYC).", "Together these used 25 vCPU-hours."]}}